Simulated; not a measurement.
{"formula": "CsAu3Ga2", "space_group": "Pnma", "property": "plasma frequency and Fermi velocity", "method": {"name": "r²SCAN", "program": "The DFT code and BoltzTraP2 26.3.1", "known_error": "In our tests on 28 metals, its plasma frequencies missed the measured ones by 13% in the median and were mostly too high, most of all in the magnets Fe and FeSn, at 1.7 and 2.6 times the measured."}, "notes": ["BoltzTraP2 interpolated the bands from 476 irreducible k-points. The sums over the Fermi surface are at 300 K, without spin–orbit coupling. The plasma frequency is Drude's, unscreened. All electrons are taken to have one mean free path λ, which isn't calculated. Correlations that make electrons heavier are left out."], "structure": {"cell": {"a": 13.529, "b": 5.705, "c": 7.127}, "sites": [["Cs", "4c", 0.0697, 0.25, 0.0908], ["Au", "4c", 0.2826, 0.25, 0.3779], ["Au", "4c", 0.2902, 0.25, 0.7895], ["Au", "4c", 0.4971, 0.25, 0.9286], ["Ga", "8d", 0.1559, 0.5036, 0.5918]], "relaxed_in": "r²SCAN", "starting_structure": "a measured one from the Crystallography Open Database"}, "values": {"plasma_frequency_eV": 2.94, "rms_fermi_velocity_1e5_m_per_s": 5.01, "resistivity_times_mean_free_path_1e-16_ohm_m2": 30.2, "lowest_plasma_frequency_eV": 1.94, "highest_plasma_frequency_eV": 3.85, "resistivity_times_mean_free_path_along_best_axis_1e-16_ohm_m2": 19.0, "resistivity_times_mean_free_path_along_worst_axis_1e-16_ohm_m2": 58.4}, "ground_state": {"method": "r²SCAN", "program": "dft", "energy_above_hull_meV_per_atom": 0, "magnetic_order": "none"}, "notes_on_the_results": {"notes": ["The plasma frequency is 3.85 eV along b, 2.73 along a and 1.94 along c, with a root mean square of 2.94. On their own k-mesh, these sums have 0.30 states per eV and atom at the Fermi level.", "The resistivity times λ is 19.0 × 10⁻¹⁶ Ω m² along b, 33.9 along a and 58.4 along c, with a harmonic mean of 30.2."]}, "run_times": {"this_property": ["r²SCAN single point with band energies, 7 runs (24 atoms, 80 k-points): from 27 s (bands at 36 k-points) to 2.8 min (bands at 320 k-points) on 16 vCPUs (AMD EPYC), summing to 11 min.", "BoltzTraP2, band interpolation and Boltzmann transport, 4 runs (24 atoms, 8 bands): from 2 s (36 irreducible k-points) to 4 s (476 irreducible k-points) on 4 vCPUs (Intel Xeon), summing to 13 s.", "Together these used 3.1 vCPU-hours."]}}